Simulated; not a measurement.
{"formula": "CaBeZr2N4", "space_group": "Cmcm", "property": "spin–orbit splittings at the band edges", "method": {"name": "r²SCAN with spin–orbit coupling", "program": "dft", "known_error": "In our tests on 11 semiconductors with no atom heavier than tellurium, r²SCAN's split-off energies were typically 5% under the measured ones (in Carrier and Wei, arXiv:cond-mat/0403409), while its gaps are usually too narrow, and its spin splittings have had only one test against measurement (Sakano et al., arXiv:1205.3005)."}, "notes": ["The bands, and so the gap, were made self-consistent with spin–orbit coupling, with no atom moved.", "The crystal has an inversion, which with time reversal keeps every level twofold, so no band's spins are split.", "Coordinates of k are in the reciprocal axes of the conventional cell."], "structure": {"cell": {"a": 3.232, "b": 10.816, "c": 10.8}, "sites": [["Ca", "4c", 0, 0.099, 0.25], ["Be", "4c", 0, 0.826, 0.25], ["Zr", "8f", 0, 0.366, 0.0554], ["N", "4a", 0, 0, 0], ["N", "4c", 0, 0.4184, 0.25], ["N", "8f", 0, 0.2589, 0.6173]], "relaxed_in": "r²SCAN", "starting_structure": "a calculated one from the Alexandria database"}, "values": {"r²SCAN_gap_without_the_coupling_eV": 0.87, "r²SCAN_gap_with_the_coupling_eV": 0.85, "valence_top_at": "Γ", "conduction_bottom_at": "zone-boundary point k = (0, 1, 0)", "valence_spin_splitting_meV": 0, "valence_spin_splitting_coefficient_α_eV_Å": 0, "conduction_spin_splitting_meV": 0, "conduction_spin_splitting_coefficient_α_eV_Å": 0}, "ground_state": {"method": "r²SCAN", "program": "dft", "energy_above_hull_meV_per_atom": 0, "magnetic_order": "none"}, "notes_on_the_results": {"notes": ["Without the coupling, neither edge is a threefold level that lies clear of the other bands, so no split-off energy is given.", "The remaining notes are on the crystal's structure and ground state.", "At its size, the gap in r²SCAN is typically 20 to 40% too narrow, by our tests, and can be under half the real one."]}, "run_times": {"this_property": ["r²SCAN+SOC single point with band energies (16 atoms, 80 k-points, with a search for the band edges over many further k-points): 20 s on 16 vCPUs (Intel Xeon)."]}}